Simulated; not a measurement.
{"formula": "Ti2PdBi", "space_group": "P-3m1", "property": "Bader charges", "method": {"name": "r²SCAN+rVV10, with Bader's analysis of the density", "program": "our DFT code", "known_error": "In our tests on over 100 crystals, our DFT code's and VASP's mean charges of an element differed by 0.01 e in the median, and by about 0.3 e at most, in perchlorates, where our DFT code's match a calculation with all the electrons."}, "notes": ["Sites are numbered by element in the order of the structure's list, and are given only where an element's atoms differ by 0.05 e or more.", "A Bader charge is not an oxidation state: in a salt it's usually smaller, and in an alloy it also counts how the atoms share the space.", "Our own script averages the atoms' charges, and gives any maximum of the density on a bond between two like atoms of a non-metal or metalloid to those atoms.", "Electrons between the atoms, as in an electride, count as an atom's unless the density has a maximum there.", "The values leave out spin–orbit coupling.", "The remaining notes are on the crystal's structure and ground state.", "r²SCAN+rVV10 can give a metal moments that are too large, or that the real one lacks, and can choose the wrong order."], "caution": "The crystal's structure or ground state is in some doubt; see the notes after the results.", "structure": {"cell": {"a": 4.467, "c": 9.667}, "sites": [["Ti", "2c", 0, 0, 0.1525], ["Ti", "2d", "1/3", "2/3", 0.046], ["Pd", "2d", "1/3", "2/3", 0.7779], ["Bi", "2d", "1/3", "2/3", 0.3532]], "relaxed_in": "r²SCAN+rVV10", "starting_structure": "a calculated one from the Alexandria database"}, "values": {"mean_charges_e": {"Ti": 0.81, "Pd": -1.41, "Bi": -0.21}, "charges_of_unlike_sites_e": {"Ti1": 0.9, "Ti2": 0.72}, "mean_basin_volumes_Å3": {"Ti": 13.1, "Pd": 23.0, "Bi": 34.4}}, "ground_state": {"method": "r²SCAN+rVV10", "program": "our DFT code", "energy_above_hull_meV_per_atom": 69, "magnetic_order": "antiferromagnetic", "kind_of_order_is_decided_in_this_method": false}, "notes_on_the_results": {"notes": ["The remaining notes are on the crystal's structure and ground state.", "The magnetic order is undecided, since the lowest states are too close to rank with confidence."]}, "run_times": {"this_property": ["Our DFT code, r²SCAN+rVV10 single point with Bader charges (16 atoms, 288 k-points, spin-polarised): 43 s on 16 vCPUs (AMD EPYC)."]}}